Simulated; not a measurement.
{"formula": "SrRh2F11", "space_group": "I4/mcm", "property": "surface energy and band edges", "of": {"face": "(1 0 1)", "terminations": ["F, with F at 1.25 Å beneath it as cut", "F, with F at 0.52 Å and F at 1.23 Å beneath it as cut"]}, "method": {"name": "r²SCAN on a slab, with HSE06 for the band edges that are marked so", "program": "dft", "known_error": "Magnets with a gap are untested, and on ten faces of other crystals ionisation energies were on average 0.8 eV too low in r²SCAN and 0.4 eV off in HSE06, and up to 1.7 and 1.1 too low."}, "notes": ["Those differ slightly, which adds to the error of any difference between the runs, and can by itself fail a check.", "The slab was started in the crystal's magnetic order, and no other was tried at the face.", "The band edges given are the crystal's own.", "The surface stress is rough: in our test on one face of a metal, it went from 0.8 to 1.9 N/m with the mesh and the thickness.", "The moments are sizes, for each element's outermost atoms, however deep those lie. Each is within a sphere whose radius is about 0.4 of its atom's shortest bond, so a change in that bond at the face changes the value by that alone.", "The cut isn't flat, but goes round some atoms.", "The cut breaks 6.4 Sr–F (2.49 to 2.54 Å) and 1.6 Rh–F (2.03 Å) bonds per nm², for the two new faces together.", "The slab's two sides differ, so its energy and stress are their means, and any pair of numbers is in the order of the terminations.", "The slab's atoms weren't shaken in DFT, so any distortion that orders the orbitals at the face may have been missed. In our tests with a U on six faces whose ions have a choice of orbitals, shaking lowered two surface energies, by 12 and 23%.", "The slab is bare and stoichiometric. A learned potential (PET-OMat) chose its cut and starting positions, from which r²SCAN relaxed it, with its middle held. A reconstruction may have been missed.", "The remaining notes are on the crystal's structure and ground state.", "r²SCAN can choose the wrong magnetic order, or give one to a crystal that really has none."], "caution": "Some of these results are doubtful; see the notes after them.", "values": {"mean_surface_energy_J_per_m2": 0.16, "ionisation_energy_eV": [7.88, 8.1], "electron_affinity_eV": [7.76, 7.98], "ionisation_energy_hse06_eV": [8.7, 8.76], "electron_affinity_hse06_eV": [8.17, 8.23], "work_function_eV": [7.86, 8.07], "mean_tensile_surface_stress_averaged_over_directions_N_per_m": 0.4, "outer_atoms_move_out_from_slab_middle_A": [{"F": -0.28}, {"F": 0.08}], "moment_within_spheres_of_topmost_atoms_μB": [{"Rh": 0.72}, {"Rh": 0.97}], "their_moment_within_spheres_in_the_crystal_μB": [{"Rh": 0.74}, {"Rh": 0.75}]}, "structure": {"cell": {"a": 8.948, "c": 10.621}, "sites": [["Sr", "4a", 0, 0, 0.25], ["Rh", "8h", 0.1573, 0.6573, 0], ["F", "4d", 0, 0.5, 0], ["F", "8h", 0.3017, 0.8017, 0], ["F", "32m", 0.0551, 0.2339, 0.3746]], "relaxed_in": "r²SCAN", "starting_structure": "a calculated one from the Alexandria database", "slab": {"atoms": 84, "thickness_A": 20.5, "surface_cell": {"a": 8.26, "b": 8.26, "gamma": 114.4}}}, "ground_state": {"method": "r²SCAN", "program": "dft", "energy_above_hull_meV_per_atom": 20, "magnetic_order": "ferromagnetic", "kind_of_order_is_decided_in_this_method": false}, "notes_on_the_results": {"notes": ["Relaxing forms new Rh–F bonds of 2.03 Å in place of severed ones.", "It moves F atoms by up to 2.4 Å, so the values are of a face that has rearranged, and may no longer end as it was cut.", "The slab has no gap. That may be because its faces have states of their own or charge passes between them, but also because its d or f electrons have filled other orbitals than in the crystal, so all its values are doubtful.", "HSE06 was run on a mesh that is coarse for a slab with no gap, so its band edges are less sure.", "The remaining notes are on the crystal's structure and ground state.", "The magnetic order is undecided, since no other order was obtained on this structure.", "A distortion to a lower symmetry shifts atoms by up to 0.06 Å, which is averaged out in the structure that is given.", "Without a U, the gap in r²SCAN of a compound with moments on an open d shell can be several times too narrow.", "The ground state leaves out spin–orbit coupling, which is strong on Rh, and can change or remove the moments, and with them the order and any gap."]}, "run_times": {"this_property": ["The learned potential PET-OMat, first guess at the structure, which DFT may not use (28 atoms): 14 s on 4 vCPUs (AMD EPYC).", "The learned potential PET-OMat, screening and relaxations of candidate slabs, 4 runs: from 2.6 min (at most 96 atoms, 1 face) to 11 min (at most 200 atoms, 7 faces) on 16 vCPUs (AMD EPYC), summing to 26 min.", "r²SCAN single point, 23 runs (spin-polarised): from 59 s (28 atoms, 80 k-points) to 44 min (84 atoms, 49 k-points, cell with vacuum) on 16 vCPUs, summing to 4.2 h.", "r²SCAN relaxation in a fixed cell, 12 runs (spin-polarised, cell with vacuum): from 2.2 min (56 atoms, 9 k-points, 8 steps) to 16 min (84 atoms, 6 k-points, 20 steps) on 16 vCPUs, summing to 93 min.", "HSE06 single point with band energies, 2 runs (28 atoms, 16 k-points, spin-polarised): 2.8 min (bands at 3 k-points) and 3.1 min (bands at 5 k-points) on 16 vCPUs (AMD EPYC).", "PBEsol+U single point, 2 runs (28 atoms, 2×2×2 k-mesh, spin-polarised): 40 s to 4.0 min each on 4 vCPUs (AMD EPYC).", "PBEsol+U search for the lowest filling of the orbitals (28 atoms, 2×2×2 k-mesh, spin-polarised, light settings): 18 min on 4 vCPUs (AMD EPYC).", "PBEsol+U single point, 3 runs (28 atoms, 2×2×2 k-mesh, spin-polarised): 15 to 52 s each on 4 vCPUs (AMD EPYC), summing to 86 s.", "HSE06 single point with band energies (28 atoms, 16 k-points, bands at 3 k-points, spin-polarised): 5.0 min on 16 vCPUs (AMD EPYC).", "r²SCAN single point with band energies (28 atoms, 16 k-points, bands at 1 k-point, spin-polarised): 55 s on 4 vCPUs (Intel Xeon).", "r²SCAN single point with band energies, 3 runs (spin-polarised): from 34 s (28 atoms, 4×4×4 k-mesh, bands at 1 k-point) to 26 min (84 atoms, 49 k-points, bands at 13 k-points, cell with vacuum) on 16 vCPUs, summing to 34 min.", "HSE06 single point, 3 runs (56 atoms, 9 k-points, spin-polarised, cell with vacuum): 11 to 14 min each on 16 vCPUs, summing to 37 min.", "HSE06 single point, with its SCF unconverged (84 atoms, 6 k-points, spin-polarised, cell with vacuum): 26 min on 32 vCPUs (Intel Xeon).", "HSE06 single point, unfinished (84 atoms, 6 k-points, spin-polarised, cell with vacuum): 10 h on 32 vCPUs (Intel Xeon).", "Together these used 456 vCPU-hours.", "These runs were for 4 cuts of its faces together."]}}